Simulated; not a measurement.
{"formula": "Y2PtZn2", "space_group": "C2/m", "property": "electric field gradients and quadrupole couplings", "method": {"name": "r²SCAN", "program": "dft", "known_error": "These runs use's own PAW data, which differ from the ground state's."}, "notes": ["The gradients are for atoms at rest. Vzz is the tensor's principal value of largest size. A coupling is the size of eQVzz/h, for the isotope's tabulated quadrupole moment Q (Stone, IAEA, INDC(NDS)-0833, 2021). A site's number counts its element's sites in the structure's order.", "Spin–orbit coupling is left out, which can move the gradients at and beside Pt. In our tests it moved some heavy elements' by next to nothing, and Bi's in Bi₂Se₃ by over half.", "We haven't compared a gradient at Pt with measurement, so the known error doesn't cover it."], "caution": "Some of these results are doubtful; see the notes after them.", "values": {"sites": {"Y1": {"Vzz_1e21_V_per_m2": 5.16, "asymmetry": 0.72}, "Y2": {"Vzz_1e21_V_per_m2": 4.01, "asymmetry": 0.16}, "Pt": {"Vzz_1e21_V_per_m2": -20.0, "asymmetry": 0.18, "Vzz_axis": "towards a neighbouring Zn"}, "Zn1": {"Vzz_1e21_V_per_m2": 2.83, "asymmetry": 0.11, "isotope": "67Zn", "quadrupole_coupling_size_MHz": 8.35, "highest_NQR_line_MHz": 2.5}, "Zn2": {"Vzz_1e21_V_per_m2": -5.39, "asymmetry": 0.65, "isotope": "67Zn", "quadrupole_coupling_size_MHz": 15.9, "highest_NQR_line_MHz": 4.46}}}, "structure": {"cell": {"a": 10.457, "b": 4.023, "c": 10.948, "beta": 112.63}, "sites": [["Y", "4i", 0.0063, 0, 0.3338], ["Y", "4i", 0.1924, 0, 0.1192], ["Pt", "4i", 0.2915, 0, 0.6797], ["Zn", "4i", 0.3459, 0, 0.4509], ["Zn", "4i", 0.4732, 0, 0.1064]], "relaxed_in": "r²SCAN", "starting_structure": "a calculated one from the Alexandria database"}, "ground_state": {"method": "r²SCAN", "program": "dft", "energy_above_hull_meV_per_atom": 67, "magnetic_order": "none"}, "notes_on_the_results": {"notes": ["By Löwdin's projections in the DFT code, Pt's d orbitals hold 9.14 electrons, and dxy + dx²−y² − (dxz + dyz)/2 − dz² is 0.00, with z along the axis of Vzz. These counts move charge from anions to cations, so they compare only between sites with like neighbours, and to about 0.03 electron. A positive imbalance makes Vzz more positive, but uneven p orbitals, which aren't counted, often outweigh it.", "The gradient at Pt is what is left of large parts that cancel.", "At Y1, Y2, Zn1 and Zn2, a coarser mesh of k-points may change the gradient by up to a quarter, or by 0.04 × 10²¹ V/m² where it is small."]}, "run_times": {"this_property": ["r²SCAN single point with electric field gradients (10 atoms, 1,920 k-points): 53 s on 16 vCPUs (Intel Xeon).", "r²SCAN single point with electric field gradients on a coarser k-mesh as a check (10 atoms, 960 k-points): 76 s on 4 vCPUs (Intel Xeon).", "r²SCAN single point (10 atoms, 480 k-points): 33 s on 16 vCPUs (Intel Xeon).", "Together these used 28 vCPU-minutes."]}}